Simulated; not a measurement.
{"molecule": "TiCp(OMe)", "what": "How (cyclopentadienyl)(methoxo)titanium ionises, takes up an electron and breaks into ions, in the gas", "formula": "C6H8OTi", "ligands": {"Cp": "cyclopentadienyl", "OMe": "methoxo"}, "about": "Each species is calculated as one molecule in vacuum, in its lowest form found. Molecules are chosen to fill series, and some have never been made.", "series": ["The ions of MCp(OMe), in the gas", "The ions of Ti(OMe)X, in the gas", "The ions of TiCpX, in the gas", "The ions of TiCp₂₋ₙ(OMe)ₙ, in the gas", "The ions of TiCp(OMe)ₙ, in the gas", "Ions by the loss of Cp from MCp(OMe), in the gas", "Ions by the loss of X from Ti(OMe)X, in the gas", "Ions by the loss of Cp from TiCpX, in the gas", "Ions by the loss of Cp from TiCp(OMe)ₙ, in the gas", "Ions by the loss of OMe from MCp(OMe), in the gas", "Ions by the loss of OMe from Ti(OMe)X, in the gas", "Ions by the loss of X from TiCpX, in the gas", "Ions by the loss of OMe from TiCp(OMe)ₙ, in the gas"], "method": {"program": "PySCF 2.15.1, with density fitting. Our own code converges most of its orbitals, by direct minimisation, moves the atoms, and does some of its sums in a faster order.", "structures": "Relaxed in ωB97X-D3(BJ) and def2-TZVP (def2-SVP on C and H past 12 atoms), with core potentials beyond Kr, and with diffuse s and p functions for an anion. Differences of its forces gave the harmonic vibrations. Hirshfeld's charges and spins rest on spherical, spin-restricted Hartree–Fock atoms in their ground configurations, with fractional fillings.", "search": "A neutral's shapes, conformers and spins were searched with the learned potential OrbMol-v2, and then with DFT. Each ion was relaxed in its likely spins, first in def2-SVP, from the neutral's structure, from forms that the potential proposed and, with up to 8 atoms, from stretched and bent ones. It's the lowest form that any start reached, even if its bonds changed. Other isomers weren't searched for, and may lie lower.", "energies": "Differences of single points on those structures, with all electrons and scalar relativity (X2C), in x2c-TZVPPall with diffuse s, p and d functions (on H, x2c-TZVPall with a diffuse s). Each electronic state is the lowest found in ωB97X-D3(BJ), and the other methods start from it. Open shells are unrestricted, and so is a singlet where that was found to lower it. The main method is ωB97M-V, whose VV10 term is added after convergence, and B2GP-PLYP is a double hybrid. Each species has the spin that is lowest in ωB97M-V, unless all three other functionals put another lower. PBE0, and r²SCAN more so, tend to spread a hole or an extra electron too widely, which makes such ions too stable. An anion counts only if it holds its electron, in ωB97M-V and at its own structure, since the energy of one that doesn't depends on the basis.", "CCSD(T)": "On BHandHLYP's determinant of the same state, in x2c-QZVPPall with diffuse s to f functions (on H, x2c-TZVPPall with diffuse s and p). The empty orbitals are cut to the natural ones with fillings over about 10⁻⁴, and MP2 adds the rest. The valence is correlated, with the outer core of groups 1 to 12 and the filled d shell of groups 13 and 14. It isn't extrapolated to a complete basis.", "shared_terms": "Every method's value includes the same spin–orbit shift, from two-component X2C with Boettger's screening, in a split-valence basis, with 30% exact and 70% non-collinear Slater exchange, whose spin part is scaled where a transition metal's spin would otherwise change. In tests that scaling itself lowered a state by up to 0.14 eV (2% of an ionisation energy), and which states had it isn't recorded. The shift can also miss much of a degenerate level's lowering, which matters most in small radicals of heavy metals. Adiabatic values and thresholds are for 0 K, with the same unscaled zero-point energies. Vertical ones have none. An affinity is positive where the anion lies below the neutral.", "neutrals_whose_search_was_refined_in_PBE0-D3(BJ)_in_dft": ["TiCp(OMe)", "Cp", "OCH3"]}, "checks_against_measurements": ["On 24 measured vertical ionisation energies of transition metals' compounds (d⁰ and d¹⁰ halides and oxides, metallocenes and two carbonyls), ωB97M-V is off by a mean of 0.22 eV (2.3%), which passes the limit of 5% that was set beforehand, as do its trends. It had no case like this one, so this counts as unchecked.", "On 23 measured adiabatic ionisation energies of transition metals' compounds (small oxides, carbonyls, Cp compounds and three monofluorides), ωB97M-V is off by a mean of 0.22 eV (2.9%), which passes the limit of 5% that was set beforehand, as do its trends. It had no case like this one, so this counts as unchecked.", "On 16 measured thresholds of dissociative ionisation (of halomethanes, three hydrides and three carbonyls), ωB97M-V is off by a mean of 0.25 eV (2.1%), which passes the limit of 3% that was set beforehand, as do its trends. It had no case like this one, so this counts as unchecked.", "Vertical affinities and the other thresholds have no check of their own."], "check_of_the_search": "120 of these molecules, of up to 25 atoms, were drawn at random and calculated again from other starts, with twice the search. Of 63 main-group ones, 59 kept their ionisation energies and adiabatic affinity within 0.05 eV (about 0.5% of an ionisation energy), and in 1 a value changed by over 0.2 eV or only one search found the ion. Of 57 with a transition metal, 54 kept their ionisation energies and adiabatic affinity within 0.05 eV (about 0.5% of an ionisation energy), and in none a value changed by over 0.2 eV or only one search found the ion.", "check_in_a_second_code": "Psi4 1.11 repeated ωB97M-V's single points for 56 small molecules drawn at random, from its own first guess and with no search for the electronic state. Of 99 adiabatic ionisation energies and affinities, 88 agree within 0.02 eV (about 0.2% of an ionisation energy, or 1% of an affinity), and 9 differ by over 0.1 eV. In 8 of those Psi4's total energies are the higher, as they would be if it stopped in a higher state. The median difference is 0.3 meV. ", "doubts": ["Some of these results are doubtful; see the notes after them."], "ionisation": {"vertical_ionisation_energy": {"eV": {"ωB97M-V": 6.06, "PBE0-D3(BJ)": 6.05, "r²SCAN-D4": 6.07, "B2GP-PLYP-D3(BJ)": 6.0, "CCSD(T)": 6.09}, "agreement": "They agree on its sign, and span 0.09 eV (1% of ωB97M-V's).", "of_which_eV": {"spin–orbit": 0.0}}, "adiabatic_ionisation_energy": {"eV": {"ωB97M-V": 5.95, "PBE0-D3(BJ)": 5.94, "r²SCAN-D4": 5.97, "B2GP-PLYP-D3(BJ)": 5.9, "CCSD(T)": 5.96}, "agreement": "They agree on its sign, and span 0.07 eV (1% of ωB97M-V's).", "of_which_eV": {"zero-point": 0.03, "spin–orbit": 0.0}}, "the_ion's_relaxation_from_the_neutral's_structure_in_ωB97M-V_eV": -0.14, "the_orbital_that_is_emptied_in_ωB97M-V": {"percent_on": {"Ti 3d": 62, "Ti 4s": 31}, "rms_radius_Å": 1.5, "without_that_electron_it_is_a": "doublet"}}, "attachment": {"notes": ["At the neutral's structure, TiCp(OMe)⁻ isn't bound in these calculations, so no vertical affinity is given.", "The lowest form found of TiCp(OMe)⁻ doesn't hold its electron in ωB97M-V."]}, "breaking": {"a_threshold_is": "The least energy that an electron has to bring, for two parts at rest in their lowest forms. An ion can appear later than that, since no barrier or rate of breaking is calculated, and attachment happens only at the molecule's resonances, which aren't calculated either. A negative threshold means that the step gives out energy. To break a bond into neutrals or an ion pair, an electron usually has to excite the molecule first, which can take several eV more than the energy given. Only the breaks that are listed were calculated, and another, such as one within a ligand or the loss of H2 or HX, may need less.", "breaks": [{"parts": [{"species": "Ti(OMe)", "name": "methoxotitanium", "spins": {"Ti(OMe)": "quartet", "Ti(OMe)⁺": "triplet", "Ti(OMe)⁻": "triplet"}, "in_ωB97M-V_eV": {"adiabatic ionisation energy": 6.04, "adiabatic electron affinity": 0.77}}, {"species": "Cp", "name": "cyclopentadienyl radical", "spins": {"Cp": "doublet", "Cp⁺": "triplet", "Cp⁻": "singlet"}, "in_ωB97M-V_eV": {"adiabatic ionisation energy": 8.32, "adiabatic electron affinity": 1.78}}], "thresholds": [{"bond dissociation energy at 0 K": "TiCp(OMe) → Ti(OMe) + Cp", "eV": {"ωB97M-V": 4.57, "PBE0-D3(BJ)": 4.5, "r²SCAN-D4": 4.46, "B2GP-PLYP-D3(BJ)": 4.74, "CCSD(T)": 4.9}, "agreement": "They agree on its sign, and span 0.44 eV (10% of ωB97M-V's).", "of_which_eV": {"zero-point": -0.17, "spin–orbit": 0.0}}, {"dissociative ionisation": "e⁻ + TiCp(OMe) → Ti(OMe)⁺ + Cp + 2 e⁻", "eV": {"ωB97M-V": 10.62, "PBE0-D3(BJ)": 10.61, "r²SCAN-D4": 10.5, "B2GP-PLYP-D3(BJ)": 10.71, "CCSD(T)": 10.9}, "agreement": "They agree on its sign, and span 0.40 eV (4% of ωB97M-V's).", "of_which_eV": {"zero-point": -0.15, "spin–orbit": 0.0}, "dissociation_energy_of_TiCp(OMe)⁺_into_these_in_ωB97M-V_eV": 4.66}, {"dissociative ionisation": "e⁻ + TiCp(OMe) → Ti(OMe) + Cp⁺ + 2 e⁻", "eV": {"ωB97M-V": 12.89, "PBE0-D3(BJ)": 12.74, "r²SCAN-D4": 12.65, "B2GP-PLYP-D3(BJ)": 12.92, "CCSD(T)": 13.29}, "agreement": "They agree on its sign, and span 0.64 eV (5% of ωB97M-V's).", "of_which_eV": {"zero-point": -0.09, "spin–orbit": 0.0}, "dissociation_energy_of_TiCp(OMe)⁺_into_these_in_ωB97M-V_eV": 6.94}, {"dissociative attachment": "e⁻ + TiCp(OMe) → Ti(OMe)⁻ + Cp", "eV": {"ωB97M-V": 3.8, "PBE0-D3(BJ)": 3.89, "r²SCAN-D4": 3.9, "B2GP-PLYP-D3(BJ)": 4.03, "CCSD(T)": 4.02}, "agreement": "They agree on its sign, and span 0.23 eV (6% of ωB97M-V's).", "of_which_eV": {"zero-point": -0.19, "spin–orbit": 0.0}}, {"dissociative attachment": "e⁻ + TiCp(OMe) → Ti(OMe) + Cp⁻", "eV": {"ωB97M-V": 2.79, "PBE0-D3(BJ)": 2.77, "r²SCAN-D4": 2.77, "B2GP-PLYP-D3(BJ)": 2.9, "CCSD(T)": 3.09}, "agreement": "They agree on its sign, and span 0.32 eV (11% of ωB97M-V's).", "of_which_eV": {"zero-point": -0.17, "spin–orbit": 0.0}}, {"ion pair": "e⁻ + TiCp(OMe) → Ti(OMe)⁺ + Cp⁻ + e⁻", "eV": {"ωB97M-V": 8.83, "PBE0-D3(BJ)": 8.87, "r²SCAN-D4": 8.81, "B2GP-PLYP-D3(BJ)": 8.88, "CCSD(T)": 9.09}, "agreement": "They agree on its sign, and span 0.28 eV (3% of ωB97M-V's).", "of_which_eV": {"zero-point": -0.15, "spin–orbit": 0.0}}]}, {"parts": [{"species": "TiCp", "name": "(cyclopentadienyl)titanium", "spins": {"TiCp": "quartet", "TiCp⁺": "triplet", "TiCp⁻": "triplet"}, "in_ωB97M-V_eV": {"adiabatic ionisation energy": 5.41, "adiabatic electron affinity": 0.54}}, {"species": "OCH3", "name": "methoxy radical", "spins": {"OCH3": "doublet", "OCH3⁺": "singlet", "OCH3⁻": "singlet"}, "in_ωB97M-V_eV": {"adiabatic ionisation energy, to OCH3⁺ (rearranged)": 7.17, "adiabatic electron affinity": 1.46}, "notes": ["OCH3⁺ has 1 stretched or broken C–H bond (1.89 Å) and 1 new O–H contact at a bonding distance (0.98 Å).", "In the search's def2-SVP, the lowest form with the neutral's bonds is a triplet 3.5 eV higher, which may not be a minimum."]}], "thresholds": [{"bond dissociation energy at 0 K": "TiCp(OMe) → TiCp + OCH3", "eV": {"ωB97M-V": 4.99, "PBE0-D3(BJ)": 4.83, "r²SCAN-D4": 4.91, "B2GP-PLYP-D3(BJ)": 5.09, "CCSD(T)": 5.19}, "agreement": "They agree on its sign, and span 0.36 eV (7% of ωB97M-V's).", "of_which_eV": {"zero-point": -0.14, "spin–orbit": 0.0}}, {"dissociative ionisation": "e⁻ + TiCp(OMe) → TiCp⁺ + OCH3 + 2 e⁻", "eV": {"ωB97M-V": 10.4, "PBE0-D3(BJ)": 10.33, "r²SCAN-D4": 10.45, "B2GP-PLYP-D3(BJ)": 10.61, "CCSD(T)": 10.77}, "agreement": "They agree on its sign, and span 0.44 eV (4% of ωB97M-V's).", "of_which_eV": {"zero-point": -0.13, "spin–orbit": 0.0}, "dissociation_energy_of_TiCp(OMe)⁺_into_these_in_ωB97M-V_eV": 4.45}, {"dissociative ionisation": "e⁻ + TiCp(OMe) → TiCp + OCH3⁺ (rearranged) + 2 e⁻", "eV": {"ωB97M-V": 12.16, "PBE0-D3(BJ)": 12.2, "r²SCAN-D4": 12.36, "B2GP-PLYP-D3(BJ)": 12.26, "CCSD(T)": 12.33}, "agreement": "They agree on its sign, and span 0.20 eV (2% of ωB97M-V's).", "of_which_eV": {"zero-point": -0.03, "spin–orbit": 0.0}, "dissociation_energy_of_TiCp(OMe)⁺_into_these_in_ωB97M-V_eV": 6.21}, {"dissociative attachment": "e⁻ + TiCp(OMe) → TiCp⁻ + OCH3", "eV": {"ωB97M-V": 4.45, "PBE0-D3(BJ)": 4.5, "r²SCAN-D4": 4.53, "B2GP-PLYP-D3(BJ)": 4.65, "CCSD(T)": 4.6}, "agreement": "They agree on its sign, and span 0.20 eV (4% of ωB97M-V's).", "of_which_eV": {"zero-point": -0.16, "spin–orbit": 0.0}}, {"dissociative attachment": "e⁻ + TiCp(OMe) → TiCp + OCH3⁻", "eV": {"ωB97M-V": 3.52, "PBE0-D3(BJ)": 3.46, "r²SCAN-D4": 3.53, "B2GP-PLYP-D3(BJ)": 3.59, "CCSD(T)": 3.65}, "agreement": "They agree on its sign, and span 0.19 eV (5% of ωB97M-V's).", "of_which_eV": {"zero-point": -0.17, "spin–orbit": 0.0}}, {"ion pair": "e⁻ + TiCp(OMe) → TiCp⁺ + OCH3⁻ + e⁻", "eV": {"ωB97M-V": 8.93, "PBE0-D3(BJ)": 8.96, "r²SCAN-D4": 9.06, "B2GP-PLYP-D3(BJ)": 9.11, "CCSD(T)": 9.23}, "agreement": "They agree on its sign, and span 0.30 eV (3% of ωB97M-V's).", "of_which_eV": {"zero-point": -0.16, "spin–orbit": 0.0}}]}], "notes": ["In ωB97M-V the lowest dissociative ionisation here is e⁻ + TiCp(OMe) → TiCp⁺ + OCH3 + 2 e⁻, at 10.40 eV. It's the lowest in the other methods too.", "In ωB97M-V the lowest dissociative attachment here is e⁻ + TiCp(OMe) → Ti(OMe) + Cp⁻, at 2.79 eV. It's the lowest in the other methods too."]}, "structures": [{"species": "TiCp(OMe)", "spin": "triplet", "⟨S²⟩_in_ωB97M-V": 2.0, "spins_relaxed": ["singlet", "triplet"], "electronic_energies_of_other_low_spins_over_this_one_eV": {"singlet": {"ωB97M-V": 0.29, "PBE0-D3(BJ)": 0.32, "r²SCAN-D4": 0.34, "B2GP-PLYP-D3(BJ)": 0.35, "note": "This is a mixture of spins (⟨S²⟩ is 0.96 in ωB97M-V), so the pure singlet's gap may differ much. It's probably about twice as large."}}, "in_ωB97X-D3(BJ)": {"parts": [{"part": "Ti", "count": 1, "Hirshfeld_charge_e": 0.35, "Hirshfeld_spin": 1.82}, {"part": "Cp", "count": 1, "distances_Å": {"Ti–C": [2.332, 2.356, 2.357, 2.397, 2.398]}, "Hirshfeld_charge_e": -0.1, "Hirshfeld_spin": 0.16}, {"part": "OMe", "count": 1, "distances_Å": {"Ti–O": 1.829}, "Hirshfeld_charge_e": -0.25, "Hirshfeld_spin": 0.02}], "angles_degrees": {"Cp–Ti–O": [178]}, "zero_point_energy_eV": 3.418, "atoms_Å": "Ti 0.000 0.000 0.000; C -0.182 1.755 -1.623; C 0.913 2.074 -0.785; C 1.891 1.056 -0.929; C 1.398 0.103 -1.864; C 0.112 0.538 -2.291; H -1.098 2.339 -1.728; H 0.988 2.946 -0.134; H 2.858 1.021 -0.425; H 1.923 -0.786 -2.213; H -0.529 0.036 -3.017; C -1.262 -1.851 2.316; O -0.724 -1.034 1.323; H -2.247 -2.250 2.010; H -0.598 -2.710 2.527; H -1.401 -1.290 3.258"}}, {"species": "TiCp(OMe)⁺", "spin": "doublet", "⟨S²⟩_in_ωB97M-V": 0.75, "spins_relaxed": ["doublet", "quartet"], "starts_relaxed": {"by the learned potential": 26, "by DFT": 4}, "in_ωB97X-D3(BJ)": {"parts": [{"part": "Ti", "count": 1, "Hirshfeld_charge_e": 0.78, "Hirshfeld_spin": 0.97}, {"part": "Cp", "count": 1, "distances_Å": {"Ti–C": [2.265, 2.287, 2.299, 2.34, 2.348]}, "Hirshfeld_charge_e": 0.27, "Hirshfeld_spin": 0.04}, {"part": "OMe", "count": 1, "distances_Å": {"Ti–O": 1.749}, "Hirshfeld_charge_e": -0.05, "Hirshfeld_spin": -0.01}], "angles_degrees": {"Cp–Ti–O": [168]}, "zero_point_energy_eV": 3.446, "atoms_Å": "Ti 0.000 0.000 0.000; C -0.104 1.631 -1.686; C 0.951 1.981 -0.805; C 1.916 0.934 -0.830; C 1.453 -0.066 -1.736; C 0.199 0.366 -2.261; H -1.000 2.224 -1.879; H 1.008 2.891 -0.204; H 2.852 0.910 -0.269; H 1.974 -0.991 -1.993; H -0.413 -0.172 -2.988; C -1.098 -1.954 2.241; O -0.560 -1.125 1.216; H -2.186 -2.038 2.110; H -0.638 -2.950 2.171; H -0.875 -1.511 3.223"}}], "notes_on_the_results": {"doubts": ["ωB97M-V is 0.40 eV from CCSD(T) for e⁻ + TiCp(OMe) → Ti(OMe) + Cp⁺ + 2 e⁻ (and over 0.35 eV for 1 more threshold), so the main value is unsure.", "The methods disagree on the spin of Ti(OMe): the doublet is lower in ωB97M-V, by up to 0.06 eV. The relaxed Ti(OMe) is taken as the quartet in every method.", "The doublet of TiCp lies too close to its quartet to be sure of its spin.", "The methods disagree on the spin of TiCp⁻: the quintet is lower in PBE0-D3(BJ) and r²SCAN-D4, by up to 0.15 eV. The relaxed TiCp⁻ is taken as the triplet in every method.", "In r²SCAN-D4, TiCp⁻ slid away from the electronic state that it started in."]}, "run_times": ["ωB97X-D3(BJ) relaxations of a neutral species, with its vibrations, and its single points in four functionals and with spin–orbit coupling, and its ions at that structure, its Hartree–Fock orbitals and its dipole in small fields, in PySCF, 2 runs (11 to 16 atoms): 1,520 to 2,156 s each on 8 vCPUs (AMD EPYC).", "CCSD(T) in a quadruple-zeta basis, in PySCF, 3 runs (16 atoms): 5,870 to 11,974 s each on 32 vCPUs (AMD EPYC, Intel Xeon).", "search over the ions' shapes, conformers and spins, with the learned potential OrbMol-v2, 5 runs (5 to 16 atoms): 28 to 65 s each on 4 vCPUs (AMD EPYC, Intel Xeon).", "ωB97X-D3(BJ) relaxations of a cation, with its vibrations, and its single points in four functionals and with spin–orbit coupling, in PySCF, 2 runs (11 to 16 atoms): 994 to 1,177 s each on 8 vCPUs (AMD EPYC).", "ωB97X-D3(BJ) relaxations of an anion, in PySCF (16 atoms): 1,806 s on 8 vCPUs (AMD EPYC).", "search over shapes, conformers and spins, with the learned potential OrbMol-v2, 2 runs (6 to 11 atoms): 21 s each on 4 vCPUs (AMD EPYC, Intel Xeon).", "ωB97X-D3(BJ) relaxations of a neutral species, with its vibrations, and its single points in four functionals and with spin–orbit coupling, and its ions at that structure, its Hartree–Fock orbitals and its dipole in small fields, in PySCF, 3 runs (5 to 10 atoms): 64 to 701 s each on 4 vCPUs (AMD EPYC).", "CCSD(T) in a quadruple-zeta basis, in PySCF, 6 runs (6 to 10 atoms): 145 to 679 s each on 8 vCPUs (AMD EPYC, Intel Xeon).", "ωB97X-D3(BJ) relaxations of a cation, with its vibrations, and its single points in four functionals and with spin–orbit coupling, in PySCF, 3 runs (5 to 10 atoms): 71 to 671 s each on 4 vCPUs (AMD EPYC).", "ωB97X-D3(BJ) relaxations of an anion, with its vibrations, and its single points in four functionals and with spin–orbit coupling, in PySCF, 3 runs (5 to 10 atoms): 70 to 1,043 s each on 4 vCPUs (AMD EPYC, Intel Xeon).", "CCSD(T) in a quadruple-zeta basis, in PySCF, 6 runs (11 atoms): 770 to 1,972 s each on 16 vCPUs (AMD EPYC).", "ωB97X-D3(BJ) relaxations of an anion, with its vibrations, and its single points in four functionals and with spin–orbit coupling, in PySCF (11 atoms): 2,276 s on 8 vCPUs (Intel Xeon).", "CCSD(T) in a quadruple-zeta basis, in PySCF, 3 runs (5 atoms): 11 to 30 s each on 4 vCPUs (AMD EPYC)."]}